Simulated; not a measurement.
{"formula": "Cs3Na2AgF9", "space_group": "P-3m1", "property": "orbital make-up of the electronic states", "method": {"name": "r²SCAN, with Löwdin's projections of the states", "program": "our DFT code", "known_error": "In our tests on 61 crystals, our DFT code and VASP agreed within 0.05 eV on a centre and 1 point on a share nine times in ten, but another choice of orbitals often changes a share by 10 to 60% of itself, and typically moves a centre by 0.1 eV, or by 0.3 for an early metal's d and 0.7 for a metal's p."}, "notes": ["Our DFT code projects the states on free atoms' orbitals, made orthogonal by Löwdin's method, and our own script averages over energy, so counts and shares are approximate.", "A shell's centre is the mean energy of the middle 80% of its filled states, over all its element's atoms, and its marks are the means around their 10% and 90% points. Its count includes its share of the bonds, so a formally empty shell has one too.", "What a shell has below the lowest energy that is counted, as in the 2s bands of N, O and F, is left out, so its count can be short.", "Energies are from the Fermi level, and states are counted down to −12 eV, or −17 for Cs 5p. A shell may have gaps between its marks, so its centre is a mean and needn't be a level. Weight in a distant band can pull a mark far out, and the centre too.", "Densities of states are of both spins, and are converged to about 5%, except beside narrow peaks and in dips. Those at the Fermi level are averaged over about 0.1 eV, so beside a steep edge they take in its tail.", "The empty d shell of Cs isn't projected on, though those of Ca, Sr and Ba are. So the other atoms' figures take in part of that weight, and can read up to about a fifth higher than they would beside one of those three.", "The rest of the states lies in shells that aren't named, such as most elements' outer s, or in no orbital, as between the atoms. Most metals' empty p shells aren't projected on, so their neighbours' counts and shares take in part of that weight.", "These states are calculated without spin–orbit coupling, which would split Cs 5p.", "The remaining notes are on the crystal's structure and ground state.", "Without a U, r²SCAN can turn an insulating oxide or halide with moments into a metal.", "r²SCAN can give a metal moments that are too large, or that the real one lacks, and can choose the wrong order."], "caution": "The crystal's structure or ground state is in some doubt; see the notes after the results.", "values": {"filled_shells": {"Cs 5p": {"electrons_per_atom": 5.9, "centre_eV": -4.93, "lower_mark_eV": -5.5, "upper_mark_eV": -3.8}, "Ag 4d": {"electrons_per_atom": 8.7, "centre_eV": -4.92, "lower_mark_eV": -6.6, "upper_mark_eV": -1.5}, "F 2p": {"electrons_per_atom": 5.7, "centre_eV": -1.92, "lower_mark_eV": -4.7, "upper_mark_eV": -0.4}}, "states_at_the_fermi_level_per_eV_per_atom": 0.59, "mean_states_per_eV_per_atom_in_ranges_from_the_fermi_level": {"−1.5 to 0 eV": 0.91, "−0.3 to 0 eV": 0.79, "0 to 0.3 eV": 0.21, "0 to 1.5 eV": 0.13}, "shares_at_the_fermi_level_percent": {"F 2p": 79, "Ag 4d": 19, "the rest": 2}, "states_at_the_fermi_level_per_eV_per_atom_of_its_element": {"Ag 4d": 1.65, "F 2p": 0.78}}, "structure": {"cell": {"a": 6.3, "c": 7.751}, "sites": [["Cs", "1a", 0, 0, 0], ["Cs", "2d", "1/3", "2/3", 0.3051], ["Na", "2d", "1/3", "2/3", 0.8398], ["Ag", "1b", 0, 0, 0.5], ["F", "3e", 0.5, 0, 0], ["F", "6i", 0.1522, 0.8478, 0.6475]], "relaxed_in": "r²SCAN", "starting_structure": "a calculated one from the Alexandria database"}, "ground_state": {"method": "r²SCAN", "program": "our DFT code", "energy_above_hull_meV_per_atom": 21, "magnetic_order": "ferromagnetic", "kind_of_order_is_decided_in_this_method": false}, "notes_on_the_results": {"notes": ["Within 1.5 eV of the Fermi level the density of states, per eV and atom and averaged over about 0.1 eV, is highest (1.93) at −0.45 eV. It stays above half of that from −0.78 to −0.23 eV. Within 1.5 eV of the Fermi level it is lowest (0.000) at the upper end of that range.", "The remaining notes are on the crystal's structure and ground state.", "The magnetic order is undecided, since the lowest states are too close to rank with confidence.", "A distortion to a lower symmetry strains the crystal by up to 0.9% and shifts atoms by up to 0.08 Å, which is averaged out in the structure that is given.", "The ground state's Fermi level lies about 0.1 eV below a gap of about 0.5 eV, with 1 hole between them for every 15 atoms."]}, "run_times": {"this_property": ["Our DFT code, r²SCAN single point with density of states (30 atoms, 7×7×7 k-mesh, 12×12×12 k-mesh for the density of states, spin-polarised): 16 min on 16 vCPUs (Intel Xeon)."]}}